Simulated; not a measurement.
{"series": "SiHN(CH3)2* → SiN(CH3)2* + H*, on the clean faces of conductors", "what_changes": "the face", "about": "These values are gathered from the members' own records, and the series may have further members that aren't given here. A pair of members is compared in the methods that have both. The methods disagree on it if two put it in opposite orders, each by more than any stated margin, and it's otherwise too close to tell if one is within that margin. Signs are counted likewise. A percentage is null where the mean size is within the margin. Agreement between methods doesn't show that they're right.", "quantities": [{"quantity": "the reaction's energy, in eV", "methods_and_checks": ["Plane-wave PAW DFT. rev-vdW-DF2 made the structures and vibrations, from starts that learned potentials proposed, and r²SCAN+rVV10, optB88-vdW and RPBE are single points on those structures. optB88-vdW is close kin to rev-vdW-DF2, so their agreement shows little, and RPBE has no dispersion, so it binds large fragments too weakly. A star marks what is adsorbed. Each fragment is alone in its cell on a clean face, where a film that grows is crowded and rough. Energies are electronic, with no zero-point energy unless they say so. Against 9 binding energies of H, O and small molecules on Ru, Rh and Ir, derived from measurements, the mean absolute error was 0.33 eV (29% of the mean size) in rev-vdW-DF2, 0.49 (43%) in r²SCAN+rVV10, 0.33 (29%) in optB88-vdW and 0.29 (25%) in RPBE. In rev-vdW-DF2, all of them were too strong. RPBE's error is mostly that of NH₃ and two alkanes, which it binds too weakly or not at all. In rev-vdW-DF2, 7 differences between them of over 0.2 eV (0.61 on average) were 25% off, and 100% had the right sign. So rev-vdW-DF2 missed our pass mark (0.2 eV and 25%, with differences under 50% off and 85% right in sign). Trends between faces are barely tested. No measured case had a halogen, a precursor or a large ligand, or was on Mo or a compound."], "members": [{"member": "C49-TiSi₂(021)", "rev-vdW-DF2": -0.32, "r²SCAN+rVV10": -0.38, "optB88-vdW": -0.27, "RPBE": -0.5}, {"member": "C54-TiSi₂(111)", "rev-vdW-DF2": 0.09, "r²SCAN+rVV10": 0.17, "optB88-vdW": 0.19, "RPBE": 0.33}, {"member": "C54-TiSi₂(131)", "rev-vdW-DF2": -0.03, "r²SCAN+rVV10": 0.07, "optB88-vdW": -0.04, "RPBE": 0.01}, {"member": "CoSi(100)", "rev-vdW-DF2": 0.36, "r²SCAN+rVV10": 0.51, "optB88-vdW": 0.37, "RPBE": 0.31}, {"member": "CoSi₂(110)", "rev-vdW-DF2": -0.36, "r²SCAN+rVV10": -0.58, "optB88-vdW": -0.2, "RPBE": -0.34}, {"member": "CoSi₂(111)", "rev-vdW-DF2": 0.03, "r²SCAN+rVV10": -0.21, "optB88-vdW": 0.18, "RPBE": -0.39}, {"member": "CsCl-type RuSi(110)", "rev-vdW-DF2": 0.06, "r²SCAN+rVV10": -0.03, "optB88-vdW": 0.17, "RPBE": -0.24}, {"member": "HfSi(210)", "rev-vdW-DF2": 0.22, "r²SCAN+rVV10": 0.31, "optB88-vdW": 0.26, "RPBE": 0.33}, {"member": "IrSi(011)", "rev-vdW-DF2": 0.43, "r²SCAN+rVV10": 0.48, "optB88-vdW": 0.48, "RPBE": 0.5}, {"member": "MnP-type RhSi(011)", "rev-vdW-DF2": 0.41, "r²SCAN+rVV10": 0.5, "optB88-vdW": 0.36, "RPBE": 0.4}, {"member": "Mo(110)", "rev-vdW-DF2": -0.39, "r²SCAN+rVV10": -0.43, "optB88-vdW": -0.38, "RPBE": -0.38}, {"member": "Mo(111)", "rev-vdW-DF2": -0.25, "r²SCAN+rVV10": -0.28, "optB88-vdW": -0.25, "RPBE": -0.29}, {"member": "Mo(321)", "rev-vdW-DF2": -0.6, "r²SCAN+rVV10": -0.65, "optB88-vdW": -0.62, "RPBE": -0.64}, {"member": "Mo₃Si(110)", "rev-vdW-DF2": 0.27, "r²SCAN+rVV10": 0.28, "optB88-vdW": 0.44, "RPBE": 0.31}, {"member": "Mo₅Si₃(110)", "rev-vdW-DF2": -0.37, "r²SCAN+rVV10": -0.38, "optB88-vdW": -0.38, "RPBE": -0.4}, {"member": "NbSi₂(10-12)", "rev-vdW-DF2": -0.25, "r²SCAN+rVV10": -0.3, "optB88-vdW": -0.23, "RPBE": -0.58}, {"member": "NiSi(010)", "rev-vdW-DF2": -0.02, "r²SCAN+rVV10": -0.06, "optB88-vdW": 0.01, "RPBE": 0.03}, {"member": "NiSi(111)", "rev-vdW-DF2": -0.34, "r²SCAN+rVV10": -0.48, "optB88-vdW": -0.24, "RPBE": -0.44}, {"member": "NiSi₂(111)", "rev-vdW-DF2": -0.14, "r²SCAN+rVV10": -0.15, "optB88-vdW": -0.16, "RPBE": -0.16}, {"member": "PtSi(011)", "rev-vdW-DF2": -0.17, "r²SCAN+rVV10": -0.13, "optB88-vdW": -0.2, "RPBE": -0.16}, {"member": "ScSi(010)", "rev-vdW-DF2": -0.15, "r²SCAN+rVV10": -0.17, "optB88-vdW": -0.17, "RPBE": -0.21}, {"member": "TaSi₂(10-12)", "rev-vdW-DF2": -0.08, "r²SCAN+rVV10": -0.15, "optB88-vdW": -0.06, "RPBE": -0.28}, {"member": "TiSi(210)", "rev-vdW-DF2": 0.14, "r²SCAN+rVV10": 0.21, "optB88-vdW": 0.18, "RPBE": 0.26}, {"member": "Ti₅Si₃(0001)", "note": "SiHN(CH3)2* has no spin in r²SCAN+rVV10, which would make the slab a stronger magnet. Its energy includes rev-vdW-DF2's change with spin less the clean slab's, of -0.01 eV. SiHN(CH3)2* had the program's warning on its electronic state: unconfirmed state. SiN(CH3)2* has no spin in r²SCAN+rVV10, which would make the slab a stronger magnet. Its energy includes rev-vdW-DF2's change with spin less the clean slab's, of -0.01 eV. SiN(CH3)2* had the program's warning on its electronic state: unconfirmed state. H* has no spin in r²SCAN+rVV10, which would make the slab a stronger magnet. Its energy includes rev-vdW-DF2's change with spin less the clean slab's, of -0.03 eV. H* had the program's warning on its electronic state: changed order, unconfirmed state.", "rev-vdW-DF2": -0.63, "r²SCAN+rVV10": -0.64, "optB88-vdW": -0.6, "RPBE": -0.56}, {"member": "W(110)", "rev-vdW-DF2": -0.41, "r²SCAN+rVV10": -0.54, "optB88-vdW": -0.4, "RPBE": -0.93}, {"member": "ZrSi₂(021)", "rev-vdW-DF2": -0.66, "r²SCAN+rVV10": -0.71, "optB88-vdW": -0.59, "RPBE": -0.68}, {"member": "hexagonal MoSi₂(10-11)", "rev-vdW-DF2": -0.24, "r²SCAN+rVV10": -0.34, "optB88-vdW": -0.25, "RPBE": -0.51}, {"member": "tetragonal MoSi₂(110)", "rev-vdW-DF2": 0.06, "r²SCAN+rVV10": 0.18, "optB88-vdW": 0.07, "RPBE": 0.16}, {"member": "tetragonal MoSi₂(112)", "note": "SiHN(CH3)2* moves an atom of the slab by 0.82 Å, so it doesn't simply lie on the face as that was cut.", "rev-vdW-DF2": 0.06, "r²SCAN+rVV10": 0.19, "optB88-vdW": -0.01, "RPBE": 0.01}, {"member": "tetragonal WSi₂(112)", "note": "SiHN(CH3)2* moves an atom of the slab by 0.81 Å, so it doesn't simply lie on the face as that was cut.", "rev-vdW-DF2": -0.02, "r²SCAN+rVV10": 0.07, "optB88-vdW": -0.09, "RPBE": -0.07}, {"member": "δ-Ni₂Si(100)", "rev-vdW-DF2": 0.23, "r²SCAN+rVV10": 0.28, "optB88-vdW": 0.25, "RPBE": 0.18}]}, {"quantity": "the barrier, as the rise from the reactants to the highest of them, the top and the products, in eV"}]}